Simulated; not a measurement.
{"fragment": "CH2CH2OH", "formula": "C2H5O", "covered_by": "acac*, 4 in the cell, or 2.3 a nm²", "abbreviations": {"acac": "acetylacetonate, C5H7O2"}, "face": "Mo(110)", "about": "Part of a network of reactions for the thermal atomic layer deposition of Mo on itself. The slab was cut from the crystal at rev-vdW-DF2's lattice (a = 3.149 Å), and is 6.7 Å thick, with its lowest 50% of atoms held. In rev-vdW-DF2's tests of this slab with Cl, CO and an adatom, a finer k-mesh than the energies' moved an energy of adsorption by up to 0.03 eV (1.5%), a wider cell (where the site was the same) by 0.02 eV (0.8%), and more held layers by 0.02 eV (0.9%), where the percentages are of those energies' mean size. ", "method": "Plane-wave PAW DFT in our DFT code. rev-vdW-DF2 made the structures and vibrations, from starts that learned potentials proposed, and r²SCAN+rVV10, optB88-vdW and RPBE are single points on those structures. optB88-vdW is close kin to rev-vdW-DF2, so their agreement shows little. RPBE has no dispersion, so it binds large fragments too weakly, to the slab and to each other. A star marks what is adsorbed. Energies are electronic, with no zero-point energy unless they say so. PET-MAD ran with D3 dispersion. The slab is Mo100, with its lowest 50 atoms held, in a cell of 1.75 nm² by 25 Å, with a dipole correction. Its k-mesh is 2×2 shifted for structures and 3×3 for energies, which are extrapolated from a Gaussian smearing of 0.2 eV. Each energy had a search for lower electronic states. rev-vdW-DF2's also tested for a magnet, and the other methods have spin only where it found one. In a bond or a structure the slab's atoms are marked (s) and the layer's (l), and z is from the slab's highest atom under the layer alone. Atoms count as bonded within 1.22 times the sum of their covalent radii plus 0.1 Å, and hollows of different stacking aren't told apart. Wavenumbers are with the slab held still, so by the reduced mass the stretch of a bond to one of its atoms is too low, by up to about half where that atom is much the lighter. The layer is held still too, so the stretch of a heavy atom's bond to one of its light atoms can be several times too low. The layer's copies are spectators, and whatever the equation names is added to them. Every structure has that same count, which stay whole on the slab but are arranged anew, and its energy is taken against the layer alone, as its own search arranged it, which needn't be the lowest way. What is added can squeeze the spectators into the rest of a small cell, which can cost more than on a wide face at this coverage. Only a metal atom that is added, bare or in a complex, may bond to spectators, and not if one of its ligands is their like. Any other bond to one counts as another species, and so as another step. Whether such a layer would form, or last at a process's temperature, isn't tested here.", "the_layer_alone_in_rev-vdW-DF2": {"copies_by_their_bonds": {"C to 1 Mo (×2); C to 2 Mo; O to 2 Mo (×2)": 3, "C to 2 Mo (×3); O to 2 Mo; O to 3 Mo": 1}}, "known_errors": ["Against 9 binding energies of H, O and small molecules on Ru, Rh and Ir, derived from measurements, the mean absolute error was 0.33 eV (29% of the mean size) in rev-vdW-DF2, 0.49 (43%) in r²SCAN+rVV10, 0.33 (29%) in optB88-vdW and 0.29 (25%) in RPBE. In rev-vdW-DF2, all of them were too strong. RPBE's error is mostly that of NH₃ and two alkanes, which it binds too weakly or not at all. In rev-vdW-DF2, 7 differences between them of over 0.2 eV (0.61 on average) were 25% off, and 100% had the right sign. So rev-vdW-DF2 missed our pass mark (0.2 eV and 25%, with differences under 50% off and 85% right in sign). Trends between faces are barely tested. No measured case had a halogen, a precursor or a large ligand, or was on Mo or a compound.", "That check is of clean faces. Among spectators only two values were checked, water's binding among O on Ru and CO's barrier to burning among O on Rh (with 0.44 of a layer, against the measured 0.5), and the mean absolute error was 0.18 eV (20% of the mean size) in rev-vdW-DF2, 0.33 (37%) in r²SCAN+rVV10, 0.18 (21%) in optB88-vdW and 0.27 (30%) in RPBE. These are too few for a pass.", "A lower arrangement may exist. A fragment that is no step's reactant has seldom had such a start.", "Of 161 random states and tops on covered faces, a search twice as long from another seed found one lower by over 0.1 eV for 29 (18%), by 1.12 eV at most, and only a higher one for 25. It found one for 1 of the 2 that had none.", "In 14 random cases with no spin in the narrower cells, VASP's r²SCAN+rVV10 gave the saddles' heights over their two ends within 0.008 eV of this program's on average (1.0% of their mean size), and 0.04 eV at worst."], "search": "The learned potential PET-MAD relaxed 73 starts, and then 48 changes to the lowest. Some were set aside, as a spectator broke up (10 starts); it broke up (4 starts). Another learned potential relaxed the lowest again. DFT relaxed 4 of the proposed structures.", "reaction": "2 CH4(g) + H2O(g) → CH2CH2OH* + 2.5 H2(g)", "its_energy_eV": {"covered": {"rev-vdW-DF2": 1.28, "r²SCAN+rVV10": 1.26, "optB88-vdW": 1.28, "RPBE": 2.88, "range": "1.62 eV, 97% of their mean size (0.02 eV without RPBE)", "signs": "agree"}, "clean": {"rev-vdW-DF2": 0.9, "r²SCAN+rVV10": 0.91, "optB88-vdW": 0.89, "RPBE": 2.19}}, "rise_from_the_clean_face_eV": {"rev-vdW-DF2": 0.38, "r²SCAN+rVV10": 0.35, "optB88-vdW": 0.39, "RPBE": 0.69, "range": "0.34 eV, 75% of their mean size (0.04 eV without RPBE)", "signs": "agree"}, "in_rev-vdW-DF2": {"bonded": "C to 2 Mo; H to 1 Mo; O to 1 Mo", "bonded_on_the_clean_face": "C to 2 Mo; H to 1 Mo; O to 2 Mo", "bonds_to_the_slab_Å": {"C1–Mo(s)": [2.38, 2.4], "H3–Mo(s)": [2.17], "O7–Mo(s)": [2.23]}, "own_bonds_Å": {"C1–H2": 1.11, "C1–H3": 1.13, "C1–C4": 1.52, "C4–H5": 1.1, "C4–H6": 1.11, "C4–O7": 1.47, "O7–H8": 0.98}, "bader_charge_e": -0.45, "bader_charges_e": {"C1": -0.38, "H2": 0.04, "H3": -0.04, "C4": 0.42, "H5": 0.03, "H6": -0.0, "O7": -1.1, "H8": 0.57}, "work_function_eV": {"the_layer_alone": 3.74, "with_it": 3.42}, "wavenumbers_cm-1": "122 144 179 263 285 324 409 455 582 845 919 972 1056 1135 1173 1224 1340 1345 1445 2610 2894 2927 2977 3552", "to_the_nearest_spectators_Å": ["H8–H(l) 2.14", "H8–H(l) 2.20", "H5–O(l) 2.34"], "structure_Å": "C1 0.00 0.00 1.94; H2 -0.62 -0.80 2.37; H3 1.05 -0.42 2.06; C4 -0.14 1.23 2.81; H5 -1.20 1.43 3.02; H6 0.41 1.14 3.77; O7 0.43 2.39 2.12; H8 0.22 3.24 2.56; Mo(s) 1.31 -0.11 -0.07; Mo(s) -1.31 0.01 -0.05; Mo(s) 0.42 2.56 -0.10; H(l) -1.32 4.67 2.99; H(l) 2.21 3.63 3.39; O(l) -2.77 0.91 1.36"}, "notes": ["Some of the clean face's values are from a cell of another width."], "run_times": ["a search for a fragment's layers with the learned potential PET-MAD (212 atoms): 4,289 s on 16 vCPUs (AMD EPYC).", "anneals by molecular dynamics, and relaxations with a learned potential, and not DFT (156 atoms): 136 s on one shared H100.", "relaxations with a learned potential, and not DFT, 2 runs (156 to 164 atoms): 2 to 3 s each on one shared H100.", "rev-vdW-DF2 relaxation of a slab in our DFT code, 8 runs (156 to 164 atoms): 436 to 1,387 s each on 16 vCPUs (AMD EPYC, Intel Xeon).", "a run of our DFT code that needed more memory, 3 runs (156 to 164 atoms): 304 to 1,165 s each on 16 vCPUs (AMD EPYC, Intel Xeon).", "rev-vdW-DF2 single point on a slab in our DFT code, with a search for lower electronic states, 3 runs (156 to 164 atoms): 321 to 485 s each on 32 vCPUs (AMD EPYC).", "a search for a fragment's poses with the learned potential PET-MAD (108 atoms): 536 s on 16 vCPUs (AMD EPYC).", "a search for a fragment's poses among spectators with the learned potential PET-MAD (164 atoms): 1,118 s on 16 vCPUs (Intel Xeon).", "r²SCAN+rVV10 single point on a slab in our DFT code, with a search for lower electronic states, 2 runs (156 to 164 atoms): 420 to 547 s each on 16 vCPUs (AMD EPYC, Intel Xeon).", "optB88-vdW single point on a slab in our DFT code, with a search for lower electronic states, 2 runs (156 to 164 atoms): 179 to 193 s each on 16 vCPUs (AMD EPYC, Intel Xeon).", "RPBE single point on a slab in our DFT code, with a search for lower electronic states, 2 runs (156 to 164 atoms): 149 to 216 s each on 16 vCPUs (AMD EPYC).", "rev-vdW-DF2 single point on a slab in our DFT code, with a search for lower electronic states (156 atoms): 78 s on 16 vCPUs (AMD EPYC).", "rev-vdW-DF2 force constants of an adsorbate by finite differences in our DFT code, 2 runs (164 atoms): 1,167 to 1,399 s each on 16 vCPUs (Intel Xeon)."]}